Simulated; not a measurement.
{"formula": "CaAgAu2Zn4", "space_group": "R-3m", "property": "optical response and colour of a metal", "method": {"name": "r²SCAN", "program": "dft", "known_error": "In our tests on 21 metals, its reflectance near 633 nm missed the measured one by 4 percentage points in the median, but by 19 to 28 in copper, TiN and AuAl₂, and in an earlier test by 38 in VN."}, "notes": ["The spectrum is that of independent particles, without local fields or spin–orbit coupling. The free electrons' damping isn't calculated, but taken as 0.1 eV. The transitions between bands are smeared by 0.1 eV, and their lifetimes, which would smooth peaks and dips, are left out.", "A reflectance is a flat surface's at normal incidence, and the colour is that of its mirror reflection in daylight. They and ε are means over polarisations. The film is free-standing and has that mean ε, and the sunlight is AM1.5G. The sphere is far smaller than the wavelength, and a value for a range is a mean over photon energy.", "r²SCAN puts the filled d bands of Au too high, so any transitions from them begin too low, in a true metal by some tenths of an eV.", "The lowest plasmon is taken as the first energy at which ε₁ rises through zero with an ε₂ under 2, or under 5 if that zero is sharp. The strongest peak of energy loss can lie far higher."], "values": {"unscreened_plasma_energy_of_free_electrons_eV": 6.44, "least_unscreened_plasma_energy_over_polarisations_eV": 4.34, "polarisation_of_plasmon_and_onset": "across c", "lowest_plasmon_eV": 7.42, "interband_onset_eV": null, "reflectance_percent": {"450 nm": 65, "550 nm": 78, "633 nm": 80, "650 nm": 80}, "permittivity_at_633_nm": {"ε1": -17, "ε2": 16}, "interband_ε2": {"0.5 eV": 73, "0.75 eV": 54, "1 eV": 31, "1.25 eV": 23, "1.5 eV": 18, "2 eV": 14, "3 eV": 6.6, "5 eV": 5.0}, "plasmonic_quality_−ε1/ε2_at_633_nm": 1.1, "colour_CIELAB": {"L*": 90, "a*": -2, "b*": 10, "C*": 10}, "sunlight_absorbed_by_an_opaque_piece_percent": 24, "daylight_through_a_10_nm_film_percent": 30, "width_of_hyperbolic_range_eV": 0.0, "absorption_of_a_small_sphere_in_water_um2_per_um3": {"400 to 700 nm": 22, "700 to 1350 nm": 2.4}, "mean_interband_ε2_from_800_to_2500_nm": 37}, "structure": {"cell": {"a": 4.352, "c": 26.761}, "sites": [["Ca", "3a", 0, 0, 0], ["Ag", "3b", 0, 0, 0.5], ["Au", "6c", 0, 0, 0.2488], ["Zn", "6c", 0, 0, 0.1272], ["Zn", "6c", 0, 0, 0.4028]], "relaxed_in": "r²SCAN", "starting_structure": "a calculated one from the Alexandria database"}, "ground_state": {"method": "r²SCAN", "program": "dft", "energy_above_hull_meV_per_atom": 115, "magnetic_order": "none"}, "notes_on_the_results": {"notes": ["The free electrons' plasma energy is 6.44 eV (7.3 across c and 4.3 along c). The plasmon is given for light polarised across c, where the crystal conducts best. With the transitions between bands, the lowest plasmon lies at 7.42 eV, where that polarisation's ε₁ rises through zero and ε₂, with the free electrons' part, is 1.9. By axis, the lowest plasmons are: 7.42 eV across c and 7.86 eV (a zero at 0.95 eV is too damped) along c.", "For light polarised across c, the ε₂ of the transitions between bands is already over 1 at 0.3 eV, the lowest energy that is looked at, so no onset is given. A clear window, in which it stays under 1 just above the plasmon, is looked for only where the plasmon lies under 5 eV.", "At 633 nm, by axis, ε is −19 + 7.6i across c and −14 + 33i along c. Depending on the polarisation, it reflects 85% across c and 70% along c, a contrast of 16 points by the unrounded values.", "The absorption of a small sphere of it in water has no strong, clear peak between 0.5 and 5 eV, but rises to 95 μm² per μm³ by 5 eV. The sphere's plasmon needs ε₁ near −3.5 and a small ε₂.", "From 0.95 eV to 1.77 eV, ε₁ is negative for one polarisation and positive for another, and that is the widest of several such stretches. But to count as hyperbolic it has to be larger in size than ε₂ in both, and no such range is 0.05 eV wide. Within that stretch it comes nearest at 1.24 eV, where ε is −51 + 22i across c and 12 + 31i along c."]}, "run_times": {"this_property": ["r²SCAN single point with independent-particle optics (8 atoms, 400 k-points, 109 bands, k·p interpolation between the k-points): 98 s on 4 vCPUs (Intel Xeon)."]}}